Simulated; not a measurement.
{"material": "amorphous Be₀.₆P₀.₄O₁.₆ on SiGe₃", "family": "amorphous insulators on silicon, germanium and other cubic channels", "design": {"channel": "SiGe3", "host": "Be", "guest": "P", "share": 0.4, "nitrogen": 0}, "what": "one cell of amorphous Be₀.₆P₀.₄O₁.₆", "formula": "Be30O80P20", "method": "Quenched from the melt with the learned potential PET-MAD, which also gave the vibrations, and relaxed with its cell in r²SCAN (our DFT code). The gap with vibrations is from one snapshot, so its difference from the gap at rest is noisy. A gap is at Γ. It passes over one filled level for every 20 anions, and up to as many empty ones that are spread over fewer than ten atoms. The optical permittivity is from r²SCAN in VASP.", "check_against_measurements": {"summary": "This method failed its check, against internal photoemission from one group on 12 channels and photoemission from seven groups on silicon. Between channels, a change in the insulator's conduction edge over the channel's valence edge was 0.68 eV off (root mean square), where 0.5 was allowed and predicting no change gives 0.70. A change of insulator was 0.69 eV off for electrons, against 0.64, and 0.87 for holes, against 0.92. Without silica, both were about twice as far off as predicting no change. Against internal photoemission, the conduction edges of insulators other than silica lay 0.5 eV too low on silicon, on average, and 0.5 eV too high on germanium. Barriers for holes were 0.7 eV too high on average, and Al₂O₃'s and HfO₂'s on silicon 0.9 to 2.3 eV too high. Nine of the alloy channels weren't compared, SiGe among them. The channel's gap, which the barrier for electrons subtracts, is unchecked, as are the density, the permittivity and the bonds.", "properties": {}}, "caveats": ["By our own rule, a cell is partly crystallised if its cations' strongest Bragg peak is over half a perfect crystal's. Glassy ones have 0.15 to 0.4 of it, and some lie between.", "The hybrid's gaps of these glasses can miss those of real films by about 2 eV either way. Silica's is 9.9 eV against a measured 8.9 (Afanas'ev and Stesmans, 2000)."], "quench_ps": 14.7, "partly_crystallised": false, "density_g_cm3": 2.361, "optical_permittivity_zz": 2.325, "gap_ev": {"r2scan": 5.782, "hse06": 6.946, "dielectric_dependent_pbe0": 9.551, "dielectric_dependent_pbe0_with_vibrations": 9.202}, "cations": {"Be": {"anions_around": 3.5, "median_bond_angstrom": 1.588}, "P": {"anions_around": 4.0, "median_bond_angstrom": 1.52}}, "largest_force_left_ev_angstrom": 0.053, "structure_from_learned_potential": {"lattice_angstrom": [[11.566, 0.0, 0.0], [0.0, 11.566, 0.0], [0.0, 0.0, 11.566]], "sites_fractional": [["Be", 0.7138, 0.2166, 0.5373], ["P", 0.8927, 0.6842, 0.8208], ["P", 0.4794, 0.4485, 0.8802], ["O", 0.5618, 0.7643, 0.9447], ["O", 0.4902, 0.6656, 0.5279], ["P", 0.6152, 0.3988, 0.3562], ["Be", 0.8759, 0.4791, 0.974], ["O", 0.4043, 0.4604, 0.2121], ["P", 0.2851, 0.7744, 0.1216], ["O", 0.8804, 0.8041, 0.8769], ["O", 0.9765, 0.5345, 0.3041], ["P", 0.9949, 0.8885, 0.4722], ["O", 0.6666, 0.926, 0.4403], ["O", 0.8522, 0.5951, 0.9058], ["P", 0.9797, 0.5049, 0.4364], ["O", 0.6253, 0.5224, 0.3976], ["Be", 0.8562, 0.6953, 0.5497], ["O", 0.2634, 0.6587, 0.4425], ["O", 0.3453, 0.4692, 0.4459], ["O", 0.1502, 0.3845, 0.7229], ["O", 0.044, 0.3771, 0.1596], ["O", 0.7108, 0.622, 0.1478], ["P", 0.4349, 0.0502, 0.8336], ["Be", 0.9084, 0.3663, 0.1768], ["P", 0.9988, 0.9864, 0.2415], ["O", 0.9146, 0.0666, 0.3017], ["O", 0.0152, 0.2277, 0.7939], ["Be", 0.381, 0.6089, 0.4762], ["O", 0.0408, 0.2165, 0.0056], ["P", 0.6989, 0.7449, 0.1919], ["O", 0.6807, 0.5226, 0.6793], ["O", 0.8406, 0.1921, 0.4981], ["Be", 0.3154, 0.8408, 0.7809], ["O", 0.0901, 0.8171, 0.5231], ["O", 0.8363, 0.6829, 0.7023], ["O", 0.2411, 0.8602, 0.2031], ["Be", 0.4894, 0.7492, 0.6402], ["O", 0.316, 0.8492, 0.5471], ["O", 0.9931, 0.0103, 0.5184], ["O", 0.0149, 0.8845, 0.336], ["O", 0.3129, 0.2721, 0.2994], ["O", 0.8391, 0.2222, 0.9229], ["Be", 0.2195, 0.5324, 0.4297], ["P", 0.3301, 0.9616, 0.4841], ["O", 0.548, 0.9162, 0.6209], ["O", 0.7158, 0.7496, 0.3199], ["P", 0.3026, 0.5354, 0.1739], ["Be", 0.7383, 0.8101, 0.4406], ["Be", 0.4229, 0.3761, 0.5189], ["O", 0.9529, 0.9329, 0.1317], ["Be", 0.376, 0.3849, 0.3364], ["Be", 0.8469, 0.1529, 0.2278], ["P", 0.5261, 0.8299, 0.0494], ["O", 0.1902, 0.7965, 0.8084], ["O", 0.7685, 0.9725, 0.9448], ["O", 0.555, 0.9925, 0.8311], ["O", 0.9434, 0.0025, 0.8087], ["O", 0.9438, 0.6078, 0.5088], ["O", 0.6863, 0.306, 0.6415], ["O", 0.415, 0.1254, 0.9377], ["Be", 0.2076, 0.7466, 0.5275], ["O", 0.9629, 0.3991, 0.9111], ["O", 0.2714, 0.5128, 0.0489], ["Be", 0.1114, 0.2812, 0.0979], ["Be", 0.507, 0.1766, 0.022], ["O", 0.7962, 0.0959, 0.121], ["O", 0.3875, 0.8241, 0.0489], ["O", 0.5037, 0.4247, 0.6105], ["Be", 0.7577, 0.1609, 0.0127], ["Be", 0.6987, 0.6588, 0.6684], ["O", 0.615, 0.1133, 0.5391], ["Be", 0.2382, 0.9977, 0.2472], ["Be", 0.8435, 0.2957, 0.4017], ["O", 0.8608, 0.2796, 0.263], ["O", 0.0243, 0.6598, 0.7962], ["O", 0.4972, 0.3445, 0.3874], ["O", 0.3493, 0.2667, 0.5677], ["O", 0.1839, 0.6549, 0.6415], ["P", 0.1547, 0.6803, 0.7631], ["O", 0.6997, 0.3147, 0.4081], ["P", 0.5828, 0.9899, 0.5154], ["O", 0.2549, 0.9836, 0.384], ["Be", 0.6248, 0.8813, 0.7297], ["Be", 0.723, 0.4919, 0.1526], ["O", 0.8274, 0.4385, 0.0917], ["P", 0.9609, 0.2667, 0.9159], ["P", 0.105, 0.2628, 0.7008], ["O", 0.7161, 0.6959, 0.5304], ["O", 0.0567, 0.2261, 0.5875], ["Be", 0.6109, 0.6266, 0.4808], ["O", 0.5756, 0.3822, 0.8083], ["O", 0.3334, 0.0806, 0.1919], ["Be", 0.6319, 0.0195, 0.9522], ["Be", 0.074, 0.4739, 0.2396], ["O", 0.5592, 0.9546, 0.052], ["Be", 0.2451, 0.4474, 0.7956], ["O", 0.5099, 0.4187, 0.0045], ["Be", 0.9533, 0.1384, 0.5327], ["O", 0.4308, 0.1395, 0.724], ["O", 0.3367, 0.9678, 0.8139], ["O", 0.9025, 0.4031, 0.4594], ["O", 0.4579, 0.9934, 0.4487], ["Be", 0.8232, 0.961, 0.0922], ["O", 0.6233, 0.4066, 0.2175], ["O", 0.2196, 0.185, 0.727], ["Be", 0.2253, 0.6086, 0.9716], ["O", 0.4559, 0.2465, 0.1328], ["O", 0.2931, 0.0565, 0.5793], ["O", 0.2106, 0.5792, 0.8413], ["O", 0.4856, 0.5752, 0.8576], ["O", 0.3606, 0.4013, 0.8402], ["P", 0.6164, 0.409, 0.6766], ["O", 0.8766, 0.8252, 0.4927], ["O", 0.3431, 0.6658, 0.1875], ["O", 0.5594, 0.7702, 0.1665], ["Be", 0.502, 0.3812, 0.1335], ["O", 0.2415, 0.2583, 0.0989], ["O", 0.6067, 0.7403, 0.7264], ["Be", 0.5126, 0.7055, 0.8259], ["O", 0.7587, 0.836, 0.1229], ["O", 0.7524, 0.918, 0.7375], ["O", 0.1141, 0.0451, 0.2231], ["O", 0.2028, 0.5179, 0.257], ["P", 0.8393, 0.9364, 0.8342], ["O", 0.6287, 0.153, 0.9843], ["O", 0.2006, 0.7219, 0.036], ["P", 0.33, 0.2106, 0.1838], ["P", 0.3258, 0.1677, 0.6444], ["O", 0.1068, 0.4739, 0.4619], ["O", 0.4066, 0.7557, 0.7487]]}, "structure_after_r2scan": {"lattice_angstrom": [[11.652, -0.08, 0.082], [-0.08, 11.341, -0.038], [0.082, -0.038, 11.549]], "sites_fractional": [["Be", 0.7128, 0.1992, 0.554], ["P", 0.8911, 0.6802, 0.8213], ["P", 0.4672, 0.4392, 0.88], ["O", 0.5305, 0.7633, 0.9629], ["O", 0.4869, 0.6692, 0.5322], ["P", 0.6117, 0.4044, 0.351], ["Be", 0.883, 0.4789, 0.9775], ["O", 0.4038, 0.4675, 0.2095], ["P", 0.2942, 0.7895, 0.1201], ["O", 0.8768, 0.8045, 0.873], ["O", 0.9705, 0.5108, 0.2977], ["P", 0.9909, 0.8868, 0.472], ["O", 0.6573, 0.9121, 0.4379], ["O", 0.8471, 0.5912, 0.9069], ["P", 0.9774, 0.4995, 0.4335], ["O", 0.6144, 0.5332, 0.387], ["Be", 0.8535, 0.6912, 0.5505], ["O", 0.2627, 0.6645, 0.4424], ["O", 0.3448, 0.4733, 0.4459], ["O", 0.15, 0.3886, 0.7116], ["O", 0.0494, 0.3639, 0.1585], ["O", 0.717, 0.6223, 0.1423], ["P", 0.4361, 0.0509, 0.834], ["Be", 0.9146, 0.3719, 0.1887], ["P", 0.9938, 0.9883, 0.2468], ["O", 0.9002, 0.0598, 0.3048], ["O", 0.0093, 0.2344, 0.7828], ["Be", 0.3785, 0.6148, 0.4769], ["O", 0.0527, 0.2121, 0.9892], ["P", 0.7149, 0.7471, 0.1895], ["O", 0.6834, 0.5158, 0.69], ["O", 0.8336, 0.1873, 0.5026], ["Be", 0.3127, 0.84, 0.7717], ["O", 0.0844, 0.8151, 0.5218], ["O", 0.8389, 0.6762, 0.7013], ["O", 0.2105, 0.8599, 0.1855], ["Be", 0.4909, 0.7501, 0.6467], ["O", 0.3054, 0.8496, 0.5687], ["O", 0.9942, 0.0123, 0.5143], ["O", 0.005, 0.8785, 0.3347], ["O", 0.3059, 0.2773, 0.2984], ["O", 0.8459, 0.2305, 0.9225], ["Be", 0.2192, 0.5357, 0.4278], ["P", 0.3245, 0.9525, 0.4892], ["O", 0.5452, 0.9008, 0.6246], ["O", 0.7443, 0.7499, 0.3152], ["P", 0.3023, 0.5418, 0.1712], ["Be", 0.7426, 0.8058, 0.4401], ["Be", 0.4246, 0.3792, 0.515], ["O", 0.9613, 0.9431, 0.1285], ["Be", 0.3742, 0.3895, 0.3339], ["Be", 0.8437, 0.1547, 0.2308], ["P", 0.5326, 0.8411, 0.0672], ["O", 0.1846, 0.8003, 0.7941], ["O", 0.7757, 0.9817, 0.9364], ["O", 0.5568, 0.9954, 0.8301], ["O", 0.9472, 0.0002, 0.7921], ["O", 0.9417, 0.6123, 0.4932], ["O", 0.6813, 0.2957, 0.6479], ["O", 0.4212, 0.1307, 0.9371], ["Be", 0.199, 0.744, 0.5315], ["O", 0.9768, 0.4057, 0.9145], ["O", 0.2737, 0.5209, 0.0458], ["Be", 0.1163, 0.2715, 0.0909], ["Be", 0.5121, 0.1853, 0.0214], ["O", 0.8011, 0.103, 0.1179], ["O", 0.4049, 0.8663, 0.1091], ["O", 0.5128, 0.4271, 0.6003], ["Be", 0.7622, 0.1726, 0.0132], ["Be", 0.6976, 0.6541, 0.675], ["O", 0.6117, 0.1003, 0.5454], ["Be", 0.2276, 0.9925, 0.2525], ["Be", 0.8353, 0.2964, 0.4086], ["O", 0.8615, 0.281, 0.2717], ["O", 0.0227, 0.6557, 0.8041], ["O", 0.4943, 0.3456, 0.381], ["O", 0.3501, 0.2735, 0.5708], ["O", 0.1692, 0.6464, 0.6366], ["P", 0.1494, 0.6781, 0.7596], ["O", 0.6972, 0.3284, 0.4081], ["P", 0.577, 0.9758, 0.5173], ["O", 0.2567, 0.953, 0.3832], ["Be", 0.6252, 0.8787, 0.7351], ["Be", 0.7279, 0.49, 0.1501], ["O", 0.8351, 0.4366, 0.0954], ["P", 0.9686, 0.271, 0.9116], ["P", 0.1028, 0.2651, 0.6914], ["O", 0.7132, 0.6906, 0.534], ["O", 0.0574, 0.2271, 0.5776], ["Be", 0.6049, 0.6269, 0.4838], ["O", 0.5604, 0.3743, 0.8035], ["O", 0.327, 0.0761, 0.2032], ["Be", 0.6403, 0.029, 0.9477], ["Be", 0.0803, 0.4607, 0.2401], ["O", 0.5825, 0.9615, 0.054], ["Be", 0.2399, 0.4474, 0.7914], ["O", 0.4993, 0.4016, 0.001], ["Be", 0.9509, 0.1398, 0.5292], ["O", 0.4258, 0.1374, 0.7206], ["O", 0.3388, 0.9653, 0.8184], ["O", 0.9027, 0.3986, 0.4725], ["O", 0.4538, 0.9799, 0.4546], ["Be", 0.8317, 0.9675, 0.0871], ["O", 0.6218, 0.4081, 0.2117], ["O", 0.214, 0.1849, 0.7225], ["Be", 0.262, 0.6175, 0.9553], ["O", 0.4554, 0.2419, 0.1403], ["O", 0.288, 0.0636, 0.567], ["O", 0.2131, 0.5807, 0.8353], ["O", 0.4733, 0.5703, 0.8672], ["O", 0.3493, 0.3937, 0.8387], ["P", 0.6142, 0.4036, 0.6775], ["O", 0.8721, 0.8269, 0.5001], ["O", 0.3388, 0.6756, 0.1891], ["O", 0.578, 0.779, 0.1784], ["Be", 0.4988, 0.3809, 0.1344], ["O", 0.2455, 0.2498, 0.0954], ["O", 0.6075, 0.7354, 0.7408], ["Be", 0.5042, 0.7038, 0.8351], ["O", 0.7729, 0.8372, 0.1145], ["O", 0.7519, 0.9184, 0.7325], ["O", 0.108, 0.054, 0.2467], ["O", 0.2026, 0.5193, 0.2543], ["P", 0.8417, 0.9385, 0.8253], ["O", 0.6345, 0.1646, 0.9827], ["O", 0.2598, 0.7426, 0.0026], ["P", 0.3278, 0.2075, 0.1867], ["P", 0.3229, 0.1699, 0.6429], ["O", 0.1049, 0.4748, 0.4549], ["O", 0.4051, 0.7511, 0.7533]]}, "run_times": ["r²SCAN and HSE06 on the channel's crystal in our DFT code (8 atoms): 227 s on 16 vCPUs (AMD EPYC).", "melt, quench and vibrations of the glass with PET-MAD, 6 runs (130 atoms): 2,276 to 2,643 s each on 4 vCPUs (Intel Xeon).", "r²SCAN relaxation of the glass in our DFT code, 6 runs (130 atoms): 268 to 477 s each on 16 vCPUs (Intel Xeon).", "levels of the glass in our DFT code, once with HSE06 and twice with dielectric-dependent PBE0, 6 runs (130 atoms): 238 to 381 s each on 16 vCPUs (AMD EPYC, Intel Xeon).", "melt and quench of the insulator on the channel with PET-MAD, 10 runs (247 atoms): 961 to 1,421 s each on 16 vCPUs (AMD EPYC, Intel Xeon).", "r²SCAN relaxation of the stack in our DFT code, 10 runs (247 atoms): 267 to 644 s each on 16 vCPUs (Intel Xeon)."]}